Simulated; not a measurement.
{"material": "amorphous Ge₂₇Se₅₆Te₁₇", "nominal_atomic_percent": {"Ge": 27.0, "Se": 56.0, "Te": 17.0}, "how_its_cells_were_made": "A learned potential (a NEP) cooled 6 melts of about 100 atoms (starting temperature 1200 K) at 0.7 K/ps, under 0.3 GPa, and another, PET-MAD, annealed them. VASP, in r²SCAN+rVV10 without spin, then relaxed each glass's atoms and volume at 0 K. The melts were cooled under a load, which was chosen to bring six trial glasses near their measured densities. So fast a quench leaves more disorder than a real glass has, and the composition may really crystallise or unmix.", "cell": "Number 3 of 6. One cell's values scatter about the glass's.", "atoms_in_the_cell": {"Ge": 27, "Se": 56, "Te": 17}, "structure": {"method": "A learned potential's quench, last relaxed in r²SCAN+rVV10 by our DFT code.", "cubic_cell_side_angstrom": 14.755, "positions_angstrom": {"Ge": [[0.96, 1.54, 2.3], [11.42, 8.27, 7.37], [2.68, 5.72, 10.21], [9.85, 9.09, 10.5], [12.31, 8.48, 1.42], [10.92, 2.1, 9.03], [6.54, 7.68, 1.03], [6.64, 13.07, 0.46], [7.35, 1.65, 9.23], [2.16, 2.04, 13.69], [7.15, 10.36, 11.21], [14.63, 7.36, 8.79], [14.1, 1.21, 7.61], [12.69, 1.77, 1.58], [4.54, 11.54, 12.42], [3.8, 6.64, 3.39], [9.64, 1.29, 3.4], [4.48, 3.69, 12.44], [8.09, 4.58, 10.91], [8.93, 3.1, 6.22], [0.99, 8.91, 2.07], [9.51, 0.45, 0.51], [6.7, 4.85, 3.36], [3.29, 3.28, 4.7], [11.35, 5.9, 10.03], [1.72, 3.06, 8.06], [2.3, 9.26, 10.53]], "Se": [[4.99, 5.03, 10.53], [13.74, 8.61, 3.32], [2.23, 11.16, 11.99], [6.05, 3.62, 14.29], [8.38, 7.55, 2.62], [11.52, 2.71, 3.41], [3.74, 3.6, 7.03], [7.43, 3.67, 7.98], [1.55, 3.66, 10.36], [14.43, 3.41, 1.53], [7.3, 2.3, 11.48], [5.45, 2.73, 4.05], [5.65, 9.79, 1.55], [4.43, 12.91, 14.32], [8.15, 2.05, 1.66], [7.73, 8.81, 9.48], [8.88, 4.85, 4.74], [2.01, 6.58, 8.07], [13.59, 7.61, 6.7], [9.33, 0.35, 9.01], [10.08, 6.45, 8.11], [0.03, 9.52, 9.81], [10.44, 8.74, 5.28], [14.71, 1.57, 13.03], [2.88, 1.16, 0.99], [9.32, 10.71, 12.13], [2.5, 4.39, 13.61], [10.58, 3.75, 10.88], [1.52, 0.71, 8.38], [3.95, 1.38, 12.24], [6.59, 11.89, 7.24], [6.1, 12.45, 10.85], [13.67, 5.57, 10.06], [11.4, 1.53, 14.3], [2.84, 8.81, 3.57], [14.45, 3.46, 6.88], [2.22, 7.29, 11.91], [7.65, 10.97, 1.01], [12.94, 1.16, 9.72], [14.03, 14.63, 2.09], [8.25, 14.02, 13.67], [4.62, 6.26, 1.18], [1.8, 1.4, 4.52], [1.19, 7.13, 0.53], [10.6, 7.25, 11.82], [5.44, 9.35, 12.53], [8.53, 0.9, 5.42], [2.07, 5.03, 3.65], [13.36, 14.3, 6.07], [5.34, 0.45, 8.97], [1.89, 12.58, 7.22], [7.32, 7.28, 13.56], [11.2, 3.18, 6.99], [11.47, 9.99, 9.0], [5.56, 6.53, 4.88], [10.22, 13.95, 2.41]], "Te": [[13.58, 7.15, 14.3], [4.18, 9.69, 8.76], [1.27, 11.24, 0.93], [8.19, 4.88, 13.82], [12.94, 12.86, 11.77], [2.6, 10.2, 6.63], [5.25, 14.04, 6.7], [0.65, 14.03, 12.05], [11.64, 10.85, 0.62], [13.08, 10.43, 13.0], [7.61, 11.38, 4.96], [10.32, 11.28, 5.2], [4.54, 12.43, 3.66], [1.79, 12.55, 3.25], [5.96, 14.53, 2.52], [14.09, 12.43, 7.62], [10.51, 6.61, 1.54]]}}, "density": {"method": "The volume that VASP's r²SCAN+rVV10 gave after the learned potential's quench.", "known_error": "It was about 4% under the measured density in 32 chalcogenide glasses and films.", "g_per_cm3": 4.42}, "thermal_conductivity": {"method": "Calculated by the harmonic theory of Allen and Feldman, in r²SCAN+rVV10 without spin, by our plane-wave PAW DFT code. That relaxed the cell's atoms again at its volume, to 0.003 eV/Å, and found its force constants by perturbation theory, at 300 eV and Γ. They were interpolated to 4×4×4 wavevectors, with the long-ranged forces of the Born charges. A mode's diffusivity sums its couplings to the others by the heat flux, and we gave that sum's delta function a Gaussian's standard deviation of 0.37 meV, which is four spacings of the lower half of the modes. The modes have Bose–Einstein statistics, and the structure is frozen at every temperature. Anharmonicity, the long free paths of sound waves, any electrons' heat and a film's interfaces are left out.", "known_error": "It usually reads low, and it failed its check on changes. For about 35 chalcogenide glasses and films at room temperature, it gave a median of about 0.75 of the measured value, and 0.6 to 1.15 for eight in ten. Most bulk selenides read about 0.7, as did Ge₂Sb₂Te₅, the best-measured film, while one laboratory's films and two Te-rich glasses mostly read high. It followed the changes among bulk Ge–Ga–Se glasses, but among like tellurides it did worse than assuming none. Other temperatures are unchecked, and many such glasses soften or crystallise below 600 K.", "at_300_k_w_per_m_k": 0.141, "along_x_y_and_z_at_300_k_w_per_m_k": [0.174, 0.131, 0.12], "by_temperature_w_per_m_k": {"100 K": 0.128, "150 K": 0.135, "200 K": 0.139, "250 K": 0.14, "300 K": 0.141, "400 K": 0.143, "500 K": 0.143, "600 K": 0.143}}, "dielectric_response": {"method": "Perturbation theory in r²SCAN+rVV10 by our DFT code, on one shifted k-point, with the ions' part from the harmonic modes at Γ. One soft mode can dominate that part in a cell.", "known_error": "These weren't checked against measurements, and defect levels in a quenched cell's gap can inflate them. In 99 chalcogenide cells the electronic constant was a median 6% above that of a method in VASP, and the static one 9%.", "electronic_dielectric_constant": 7.22, "static_dielectric_constant": 9.87, "mean_born_charges_e": {"Ge": 2.43, "Se": -1.23, "Te": 0.19}}, "run_times": ["r²SCAN+rVV10 relaxation, perturbation theory with a field and Allen–Feldman sums in our DFT code (100 atoms): 1,315 s on 16 vCPUs (AMD EPYC)."]}